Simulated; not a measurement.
{"formula": "Gd2W3O12", "space_group": "Pba2", "property": "relaxed structure and formation energy", "method": {"name": "r²SCAN", "program": "dft", "known_error": "On oxides and halides in our tests, it missed measured formation enthalpies by 0.07 eV per atom and volumes by 1% on average. Its competing phases and elements may have used any of our builds. Put on one zero, their energies agreed within 0.13 meV per atom in nine of ten, but about one magnetic run in fifty ended in another state."}, "notes": ["The values with spin–orbit coupling rest on a further run, with no atom moved and the spins started along c. All the others leave it out.", "The hull is built from a list of measured and predicted phases of these elements, in the same method. Most of those were relaxed by a learned potential and then loosely by DFT, which in a few left the potential's cell as it was.", "In our tests the cohesive energies of 22 transition metals missed by 0.4 eV per atom on average, and a compound carries its elements' errors in proportion.", "A label such as Gd1 counts that element's sites, in the structure's order.", "The formation energy is relative to ferromagnetic hcp Gd, bcc W and O₂ molecules.", "In a wide-gap oxide of Ti, V, Nb, Ta, Mo or W, the gap in r²SCAN is typically 0 to 15% below the measured edge of absorption, by our tests.", "r²SCAN can choose the wrong magnetic order, or give one to a crystal that really has none."], "caution": "Some of these results are doubtful; see the notes after them.", "values": {"formation_energy_eV_per_atom": -2.813, "energy_above_hull_meV_per_atom": 23, "cohesive_energy_eV_per_atom": 6.7, "band_gap_eV": 4.7, "gap_is_direct": true, "least_direct_gap_eV": 4.7, "density_g_per_cm3": 5.98, "volume_Å3_per_atom": 17.28, "magnetic_order": "antiferromagnetic", "kind_of_order_is_decided_in_this_method": false, "net_moment_μB_per_formula_unit": 0.0, "formation_energy_with_spin_orbit_eV_per_atom": -2.804, "band_gap_with_spin_orbit_eV": 4.67, "dimensions_of_bonding": 3, "is_polar": true, "nearest_neighbours_Å": {"W–O": 1.76, "Gd–O": 2.26}, "neighbours": {"Gd1 and Gd2": "7 O at 2.26 to 2.47 Å", "W1, W2 and W3": "4 O at 1.76 to 1.81 Å [WO₄ tetrahedron]", "O1 and O6": "1 W at 1.80 to 1.81 Å and 2 Gd at 2.41 to 2.47 Å", "O2, O3, O4, O5, O7, O8, O9, O10, O11 and O12": "1 W at 1.76 to 1.77 Å and 1 Gd at 2.26 to 2.37 Å"}, "shortest_distances_of_other_pairs_Å": {"Gd–W": 3.68, "Gd–Gd": 3.95}, "lowest_mixture_of_other_formulas": [{"formula": "Gd2W2O9", "space_group": "P2_1/c", "share_of_atoms": 0.765, "formation_energy_eV_per_atom": -2.979, "structure_is_from": "the Materials Project"}, {"formula": "WO3", "space_group": "Pbcn", "share_of_atoms": 0.235, "formation_energy_eV_per_atom": -2.313, "structure_is_from": "the Materials Project"}], "energy_above_that_mixture_meV_per_atom": 9}, "measured": ["Measured on Gd2(WO4)3 (C2/c): density 7470 kg/m³.", "Measured on Gd2(WO4)3 (C2/c): density 7470 kg/m³, or 7.47 g/cm³.", "Measured on Gd2(WO4)3 (C2/c): formation enthalpy -4607 kJ/mol (298 K)."], "structure": {"cell": {"a": 10.452, "b": 10.487, "c": 10.722}, "sites": [["Gd", "4c", 0.0067, 0.1888, 0], ["Gd", "4c", 0.189, 0.5043, 0.4751], ["W", "4c", 0.0027, 0.7932, 0.3807], ["W", "4c", 0.2055, 0.5115, 0.0937], ["W", "4c", 0.2427, 0.7565, 0.7371], ["O", "4c", 0.0065, 0.3716, 0.4279], ["O", "4c", 0.0213, 0.195, 0.2179], ["O", "4c", 0.1147, 0.3858, 0.0283], ["O", "4c", 0.1239, 0.8292, 0.831], ["O", "4c", 0.118, 0.1178, 0.4571], ["O", "4c", 0.1289, 0.9944, 0.0488], ["O", "4c", 0.1441, 0.1809, 0.8358], ["O", "4c", 0.1551, 0.6632, 0.0411], ["O", "4c", 0.1578, 0.8475, 0.4198], ["O", "4c", 0.1695, 0.6429, 0.6377], ["O", "4c", 0.1822, 0.3741, 0.6434], ["O", "4c", 0.1921, 0.5105, 0.2578]], "relaxed_in": "r²SCAN", "before_relaxation": {"source": "a calculated one from the Alexandria database", "space_group": "Pba2", "cell": {"a": 10.659, "b": 10.678, "c": 10.86}, "sites": [["Gd", "4c", 0.004, 0.189, 0], ["Gd", "4c", 0.1891, 0.502, 0.4735], ["W", "4c", 0.0015, 0.7932, 0.3806], ["W", "4c", 0.2062, 0.5081, 0.0926], ["W", "4c", 0.245, 0.754, 0.7366], ["O", "4c", 0.0047, 0.3725, 0.4285], ["O", "4c", 0.0153, 0.1951, 0.2157], ["O", "4c", 0.1202, 0.3775, 0.029], ["O", "4c", 0.1246, 0.8252, 0.831], ["O", "4c", 0.1257, 0.1222, 0.4526], ["O", "4c", 0.1278, 0.9962, 0.0457], ["O", "4c", 0.1392, 0.182, 0.8362], ["O", "4c", 0.1482, 0.6569, 0.0375], ["O", "4c", 0.1527, 0.8535, 0.4263], ["O", "4c", 0.1742, 0.637, 0.6378], ["O", "4c", 0.1825, 0.3728, 0.6412], ["O", "4c", 0.194, 0.5078, 0.2582]]}}, "notes_on_the_results": {"notes": ["DFT reaches this structure both by itself and after a learned potential has taken the relaxation's first steps. No distortion of lower symmetry was looked for, except any that an order of spins or orbitals brings, so the crystal may be unstable against one.", "The lowest orders that were compared lie within 1 meV per magnetic atom of each other, so in this method the crystal would order only below about 10 K, if at all, unless other pairs of spins couple more strongly.", "Through its 7 O, each Gd shares an edge with 1 Gd, and corners with 7 W. Through their 4 O, W1 and W2 each share corners with 5 Gd. Through its 4 O, W3 shares corners with 4 Gd.", "The crystal lies 23 meV per atom above another structure of this formula, one from the Materials Project in space group C2/c. That structure has a formation energy of −2.836 eV per atom and 13.9 Å³ per atom, and is listed with 34 atoms in its primitive cell. On its own mesh of k-points, that structure's gap is 4.2 eV in r²SCAN (a full calculation may find another magnetic order, and a gap that differs by about 1 eV).", "The magnetic order is undecided, since the lowest states are too close to rank with confidence.", "The band gap is direct, at Γ. The valence bands are as high at the zone-boundary point k = (0, 0, 0.5), to within 0.01 eV. Here k is in the reciprocal axes of the conventional cell."]}, "run_times": {"relaxation_and_ground_state": ["The learned potential PET-OMat, first guess at the structure, which DFT may not use (68 atoms): 15 s on 4 vCPUs (Intel Xeon).", "r²SCAN single point, 62 runs (spin-polarised): from 19 s (68 atoms, 8 k-points, light settings) to 4.6 min (68 atoms, 36 k-points) on 16 vCPUs, summing to 55 min.", "r²SCAN relaxation, 2 runs (68 atoms, spin-polarised): 69 s (8 k-points, 6 steps) and 4.9 min (3×3×3 k-mesh, 9 steps) on 16 vCPUs (Intel Xeon).", "r²SCAN single point with band energies, 3 runs (68 atoms, spin-polarised): from 1.9 min (8 k-points, bands at 15 k-points) to 10 min (36 k-points, bands at 76 k-points) on 16 vCPUs (Intel Xeon), summing to 18 min.", "r²SCAN+SOC single point with band energies (68 atoms, 8 k-points, bands at 15 k-points): 7.3 min on 16 vCPUs (Intel Xeon).", "Together these used 23 vCPU-hours."]}}